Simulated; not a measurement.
{"formula": "Cs2MnSe3", "space_group": "Cmcm", "property": "electric field gradients and quadrupole couplings", "method": {"name": "r²SCAN+rVV10", "program": "dft", "known_error": "In our tests on 74 crystals, none a known magnet or with a U, 83 quadrupole couplings lay typically 10% from the measured ones, but small ones can be far off, and in four salts with nearly degenerate d orbitals Fe's Mössbauer splittings were mostly 1.6 to 3 times too large."}, "notes": ["The gradients are for atoms at rest. Vzz is the tensor's principal value of largest size. A coupling is the size of eQVzz/h, for the isotope's tabulated quadrupole moment Q (Stone, IAEA, INDC(NDS)-0833, 2021). A site's number counts its element's sites in the structure's order.", "The gradients are those of the magnetic state, whose order, uneven filling of the orbitals or slight distortion can give a site a gradient or an asymmetry that the structure's symmetry forbids. Where it makes a site's atoms differ, the largest is given. An NQR line leaves out the hyperfine field of that order, which would split it.", "The remaining notes are on the crystal's structure and ground state.", "r²SCAN+rVV10 can give a metal moments that are too large, or that the real one lacks, and can choose the wrong order."], "caution": "Some of these results are doubtful; see the notes after them.", "values": {"sites": {"Cs": {"Vzz_1e21_V_per_m2": 5.66, "asymmetry": 0.54, "isotope": "133Cs", "quadrupole_coupling_size_MHz": 0.47, "highest_NQR_line_MHz": 0.098}, "Mn": {"Vzz_1e21_V_per_m2": -1.64, "asymmetry": 0.4, "Vzz_axis": "along a", "isotope": "55Mn", "quadrupole_coupling_size_MHz": 13.1, "highest_NQR_line_MHz": 3.8}, "Se1": {"Vzz_1e21_V_per_m2": 25.0, "asymmetry": 0.1}, "Se2": {"Vzz_1e21_V_per_m2": -14.4, "asymmetry": 0.93}}}, "structure": {"cell": {"a": 12.859, "b": 9.388, "c": 6.582}, "sites": [["Cs", "8g", 0.1506, 0.16, 0.25], ["Mn", "4c", 0, 0.5705, 0.25], ["Se", "4c", 0, 0.8241, 0.25], ["Se", "8e", 0.3706, 0, 0]], "relaxed_in": "r²SCAN+rVV10", "starting_structure": "a calculated one from the Alexandria database"}, "ground_state": {"method": "r²SCAN+rVV10", "program": "dft", "energy_above_hull_meV_per_atom": 66, "magnetic_order": "ferromagnetic", "kind_of_order_is_decided_in_this_method": false}, "notes_on_the_results": {"notes": ["By Löwdin's projections, Mn's d orbitals hold 5.46 electrons, and dxy + dx²−y² − (dxz + dyz)/2 − dz² is +0.03, with z along the axis of Vzz. These counts move charge from anions to cations, so they compare only between sites with like neighbours, and to about 0.03 electron. A positive imbalance makes Vzz more positive, but uneven p orbitals, which aren't counted, often outweigh it.", "At Cs, Se1 and Se2, a coarser mesh of k-points may change the gradient by up to a quarter, or by 0.04 × 10²¹ V/m² where it is small.", "Where the asymmetry is near 1, Vzz's sign and axis say little.", "The remaining notes are on the crystal's structure and ground state.", "The magnetic order is undecided, since the lowest states are too close to rank with confidence.", "The ground state's bands, in r²SCAN+rVV10, touch or overlap only slightly, and that functional can close a real gap."]}, "run_times": {"this_property": ["r²SCAN+rVV10 single point with electric field gradients, 2 runs (12 atoms, spin-polarised): 65 s (240 k-points) and 70 s (490 k-points) on 16 vCPUs (Intel Xeon).", "r²SCAN+rVV10 single point (12 atoms, 240 k-points, spin-polarised): 72 s on 16 vCPUs (Intel Xeon).", "Together these used 55 vCPU-minutes."]}}